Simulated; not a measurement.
{"formula": "Nb2Co6B", "space_group": "Fm-3m", "property": "electric field gradients and quadrupole couplings", "method": {"name": "r²SCAN", "program": "dft", "known_error": "In our tests on 74 crystals, none a known magnet or with a U, 83 quadrupole couplings lay typically 10% from the measured ones, but small ones can be far off, and in four salts with nearly degenerate d orbitals Fe's Mössbauer splittings were mostly 1.6 to 3 times too large."}, "notes": ["The gradients are for atoms at rest. Vzz is the tensor's principal value of largest size. A coupling is the size of eQVzz/h, for the isotope's tabulated quadrupole moment Q (Stone, IAEA, INDC(NDS)-0833, 2021).", "The gradients are those of the magnetic state, whose order, uneven filling of the orbitals or slight distortion can give a site a gradient or an asymmetry that the structure's symmetry forbids. Where it makes a site's atoms differ, the largest is given. An NQR line leaves out the hyperfine field of that order, which would split it.", "The remaining notes are on the crystal's structure and ground state.", "r²SCAN puts the magnetic metals Cr, Fe and Co too low in energy beside many of their compounds, so one that has been made can seem unstable, most of all where that element is among its competing phases.", "r²SCAN can give a metal moments that are too large, or that the real one lacks, and can choose the wrong order."], "caution": "Some of these results are doubtful; see the notes after them.", "values": {"sites": {"Nb": {"Vzz_1e21_V_per_m2": 1.17, "asymmetry": 0.0, "isotope": "93Nb", "quadrupole_coupling_size_MHz": 9.04, "highest_NQR_line_MHz": 1.51}, "Co": {"Vzz_1e21_V_per_m2": 1.56, "asymmetry": 0.98, "isotope": "59Co", "quadrupole_coupling_size_MHz": 15.9, "highest_NQR_line_MHz": 3.05}, "B": {"Vzz_1e21_V_per_m2": 0.12, "asymmetry": 0.0, "isotope": "11B", "quadrupole_coupling_size_MHz": 0.113, "highest_NQR_line_MHz": 0.057}}}, "structure": {"cell": {"a": 7.386}, "sites": [["Nb", "8c", 0.25, 0.25, 0.25], ["Co", "24e", 0.2602, 0, 0], ["B", "4a", 0, 0, 0]], "relaxed_in": "r²SCAN", "starting_structure": "a calculated one from the Open Quantum Materials Database"}, "ground_state": {"method": "r²SCAN", "program": "dft", "energy_above_hull_meV_per_atom": 113, "magnetic_order": "antiferromagnetic", "kind_of_order_is_decided_in_this_method": false}, "notes_on_the_results": {"notes": ["By Löwdin's projections, Co's d orbitals hold 7.88 electrons, and dxy + dx²−y² − (dxz + dyz)/2 − dz² is −0.01, with z along the axis of Vzz. These counts move charge from anions to cations, so they compare only between sites with like neighbours, and to about 0.03 electron. A positive imbalance makes Vzz more positive, but uneven p orbitals, which aren't counted, often outweigh it.", "At Nb and B, a coarser mesh of k-points may change the gradient by up to a quarter, or by 0.04 × 10²¹ V/m² where it is small.", "Where the asymmetry is near 1, Vzz's sign and axis say little.", "The remaining notes are on the crystal's structure and ground state.", "The magnetic order is undecided, since the lowest states are too close to rank with confidence.", "In its magnetic order, a distortion strains the crystal by up to 1.1% and shifts atoms by up to 0.01 Å, which is averaged out in the structure that is given."]}, "run_times": {"this_property": ["r²SCAN single point with electric field gradients, 2 runs (9 atoms, spin-polarised): 77 s (12×12×12 k-mesh) and 2.4 min (16×16×16 k-mesh) on 16 vCPUs (AMD EPYC).", "r²SCAN single point (9 atoms, 1,024 k-points, spin-polarised): 64 s on 16 vCPUs (AMD EPYC).", "Together these used 76 vCPU-minutes."]}}